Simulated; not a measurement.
{"formula": "TlCuNpSe3", "space_group": "Cmcm", "property": "Mössbauer parameters", "of": {"nucleus": "237Np"}, "method": {"name": "r²SCAN+rVV10", "program": "dft", "known_error": "In our tests its isomer shifts missed 6 measured ones by 6 mm/s on average, of a range of 92."}, "notes": ["The parameters are for atoms at rest. They are calculated with harder PAW data than usual. Velocities are for the γ ray of 59.54 keV. The coupling is eQVzz, for the ground level's tabulated quadrupole moment Q of +3886 mb (Stone, IAEA, INDC(NDS)-0833, 2021).", "The isomer shift is against NpAl₂, from the density at the nucleus by a straight line that is fitted to the measured shifts of 6 sites. So few sites, of which only one is in a metal, make the known error itself unsure. The one of Np(VI) was missed by 16 mm/s when it was left out of the fit. We haven't compared this nucleus's calculated couplings with measured ones.", "Spin–orbit coupling is left out, which can move the gradients at and beside Tl and Np. In our tests it moved some heavy elements' by next to nothing, and Bi's in Bi₂Se₃ by over half.", "The gradients are those of the magnetic state, whose order, uneven filling of the orbitals or slight distortion can give a site a gradient or an asymmetry that the structure's symmetry forbids.", "The remaining notes are on the crystal's structure and ground state.", "A partly filled 5f shell has several states in r²SCAN, and a calculation can end in one that is up to 0.1 eV per atom above the lowest, with another gap and another ranking of the magnetic orders.", "The ground state's moments on neptunium are the spins alone, without the orbital moments that spin–orbit coupling brings. The real moments on neptunium, and their order, may be quite different, or they may vanish.", "r²SCAN puts the filled 5f levels of neptunium too high and the empty ones too low, so the real gap may be much wider than r²SCAN's.", "r²SCAN+rVV10 can choose the wrong magnetic order, or give one to a crystal that really has none."], "caution": "The crystal's structure or ground state is in some doubt; see the notes after the results.", "values": {"sites": {"Np": {"isomer_shift_mm_per_s": 3, "quadrupole_coupling_mm_per_s": null}}}, "structure": {"cell": {"a": 4.074, "b": 14.24, "c": 10.623}, "sites": [["Tl", "4c", 0, 0.2522, 0.25], ["Cu", "4c", 0, 0.5357, 0.25], ["Np", "4a", 0, 0, 0], ["Se", "4c", 0, 0.9354, 0.25], ["Se", "8f", 0, 0.3693, 0.5611]], "relaxed_in": "r²SCAN+rVV10", "starting_structure": "a calculated one from the Alexandria database"}, "ground_state": {"method": "r²SCAN+rVV10", "program": "dft", "energy_above_hull_meV_per_atom": 0, "magnetic_order": "antiferromagnetic"}, "notes_on_the_results": {"notes": ["At Np the calculation gives a quadrupole coupling eQVzz of +12.84 mm/s, from Vzz = +6.56 at 37° to its shortest bond (to Se) and η = 0.71, with Vzz in 10²¹ V/m².", "No quadrupole coupling is given as a value, since the f shell may be partly filled, and this calculation can't be relied on for which of its orbitals are filled.", "No hyperfine field is given, since at Np it usually comes mostly from the 5f electrons' orbital moment, which needs spin–orbit coupling.", "The remaining notes are on the crystal's structure and ground state.", "The ground state's band edges weren't searched for again with spin–orbit coupling, so its gap with that may be too wide."]}, "run_times": {"this_property": ["r²SCAN+rVV10 single point with electric field gradients (24 atoms, 72 k-points, spin-polarised, 800 eV cutoff): 24 min on 16 vCPUs (Intel Xeon)."]}}